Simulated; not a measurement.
{"formula": "Rb3Ag2NiCl8", "space_group": "P-3m1", "property": "electric field gradients and quadrupole couplings", "method": {"name": "r²SCAN+U+rVV10 (U = 2.4 eV on Ni)", "program": "our DFT code", "known_error": "In our tests on 74 crystals, none a known magnet or with a U, 83 quadrupole couplings lay typically 10% from the measured ones, but small ones can be far off, and in four salts with nearly degenerate d orbitals Fe's Mössbauer splittings were mostly 1.6 to 3 times too large."}, "notes": ["The gradients are for atoms at rest. Vzz is the tensor's principal value of largest size. A coupling is the size of eQVzz/h, for the isotope's tabulated quadrupole moment Q (Stone, IAEA, INDC(NDS)-0833, 2021). A site's number counts its element's sites in the structure's order.", "The gradient at Ni is less sure than the known error says. In our repeats of gradients over 0.3 × 10²¹ V/m² that passed our other checks, our DFT code's and VASP's sizes differed by over a quarter at 17 of 48 sites of Ni and 12 of 44 of Ir, against 4% of all others.", "The gradients are those of the magnetic state, whose order, uneven filling of the orbitals or slight distortion can give a site a gradient or an asymmetry that the structure's symmetry forbids. Where it makes a site's atoms differ, the largest is given. An NQR line leaves out the hyperfine field of that order, which would split it.", "The remaining notes are on the crystal's structure and ground state.", "r²SCAN+U+rVV10 can choose the wrong magnetic order, or give one to a crystal that really has none."], "caution": "Some of these results are doubtful; see the notes after them.", "values": {"sites": {"Rb1": {"Vzz_1e21_V_per_m2": -1.03, "asymmetry": 0.0, "isotope": "87Rb", "quadrupole_coupling_size_MHz": 3.33, "highest_NQR_line_MHz": 1.66}, "Rb2": {"Vzz_1e21_V_per_m2": -2.31, "asymmetry": 0.0, "isotope": "87Rb", "quadrupole_coupling_size_MHz": 7.46, "highest_NQR_line_MHz": 3.73}, "Ag": {"Vzz_1e21_V_per_m2": -10.9, "asymmetry": 0.0}, "Ni": {"Vzz_1e21_V_per_m2": 0.27, "asymmetry": 0.0, "isotope": "61Ni", "quadrupole_coupling_size_MHz": 1.07, "highest_NQR_line_MHz": 0.536}, "Cl1": {"Vzz_1e21_V_per_m2": 8.08, "asymmetry": 0.0, "Vzz_axis": "along c (towards a neighbouring Ag)", "isotope": "35Cl", "quadrupole_coupling_size_MHz": 16.0, "highest_NQR_line_MHz": 7.98}, "Cl2": {"Vzz_1e21_V_per_m2": 18.0, "asymmetry": 0.01, "Vzz_axis": "along its bonds to Ag and Ni", "isotope": "35Cl", "quadrupole_coupling_size_MHz": 35.5, "highest_NQR_line_MHz": 17.8}}}, "structure": {"cell": {"a": 6.855, "c": 9.479}, "sites": [["Rb", "1a", 0, 0, 0], ["Rb", "2d", "1/3", "2/3", 0.3831], ["Ag", "2d", "1/3", "2/3", 0.8083], ["Ni", "1b", 0, 0, 0.5], ["Cl", "2d", "1/3", "2/3", 0.0587], ["Cl", "6i", 0.1582, 0.8418, 0.6532]], "relaxed_in": "r²SCAN+U+rVV10 (U = 2.4 eV on Ni)", "starting_structure": "a calculated one from the Alexandria database"}, "ground_state": {"method": "r²SCAN+U+rVV10", "program": "our DFT code", "energy_above_hull_meV_per_atom": 110, "magnetic_order": "ferromagnetic", "kind_of_order_is_decided_in_this_method": false}, "notes_on_the_results": {"notes": ["By Löwdin's projections, Cl1's p orbital along the axis of Vzz holds 1.80 electrons, and the two across it 1.94 each on average; Cl2's p orbital along the axis of Vzz holds 1.70 electrons, and the two across it 1.96 each on average. These counts move charge from anions to cations, so they compare only between sites with like neighbours, and to about 0.03 electron. In our tests such counts followed large changes of a gradient, but not always those of about 10%.", "At Rb1, Rb2, Ag and Ni, a coarser mesh of k-points may change the gradient by up to a quarter, or by 0.04 × 10²¹ V/m² where it is small.", "The remaining notes are on the crystal's structure and ground state.", "The magnetic order is undecided, since the lowest states are too close to rank with confidence.", "The electrons with a U may settle in several states, and this is the lowest that a search found in this cell.", "The ground state's Fermi level lies about 0.2 eV below a gap of about 1.8 eV, with 1 hole between them for every 14 atoms.", "The crystal comes out as a metal with its U, which suits insulators: a U favours moments, and an order of charges or orbitals that would open a gap can be missed."]}, "run_times": {"this_property": ["Our DFT code, r²SCAN+U+rVV10 single point with electric field gradients, 2 runs (14 atoms, spin-polarised): 58 s (288 k-points) and 77 s (700 k-points) on 16 vCPUs (Intel Xeon).", "Our DFT code, r²SCAN+U+rVV10 single point (14 atoms, 288 k-points, spin-polarised): 51 s on 16 vCPUs (Intel Xeon).", "Together these used 50 vCPU-minutes."]}}